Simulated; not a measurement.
{"formula": "PtZn2", "space_group": "Cmcm", "property": "orbital make-up of the electronic states", "method": {"name": "r²SCAN, with Löwdin's projections of the states", "program": "our DFT code", "known_error": "In our tests on 61 crystals, our DFT code and VASP agreed within 0.05 eV on a centre and 1 point on a share nine times in ten, but another choice of orbitals often changes a share by 10 to 60% of itself, and typically moves a centre by 0.1 eV, or by 0.3 for an early metal's d and 0.7 for a metal's p."}, "notes": ["Our DFT code projects the states on free atoms' orbitals, made orthogonal by Löwdin's method, and our own script averages over energy, so counts and shares are approximate.", "A shell's centre is the mean energy of the middle 80% of its filled states, over all its element's atoms, and its marks are the means around their 10% and 90% points. Its count includes its share of the bonds, so a formally empty shell has one too.", "In our tests against measurement (in arXiv:1505.05245 and arXiv:2007.11150), r²SCAN put the d states of Zn and Cd 1.6 to 3.2 eV too high.", "Energies are from the Fermi level, and states are counted down to −12 eV, or −17 for Zn 3d. A shell may have gaps between its marks, so its centre is a mean and needn't be a level. Weight in a distant band can pull a mark far out, and the centre too.", "Densities of states are of both spins, and are converged to about 5%, except beside narrow peaks and in dips. Those at the Fermi level are averaged over about 0.1 eV, so beside a steep edge they take in its tail.", "These states are calculated without spin–orbit coupling, which would split Pt 5d."], "caution": "Some of these results are doubtful; see the notes after them.", "structure": {"cell": {"a": 3.584, "b": 12.131, "c": 3.894}, "sites": [["Pt", "4c", 0, 0.0945, 0.25], ["Zn", "4c", 0, 0.4257, 0.25], ["Zn", "4c", 0, 0.7551, 0.25]], "relaxed_in": "r²SCAN", "starting_structure": "a calculated one from the Alexandria database"}, "values": {"filled_shells": {"Pt 5d": {"electrons_per_atom": 9.4, "centre_eV": -3.55, "lower_mark_eV": -6.2, "upper_mark_eV": -2.0}, "Zn 3d": {"electrons_per_atom": 10.0, "centre_eV": -7.65, "lower_mark_eV": -8.2, "upper_mark_eV": -6.8}}, "states_at_the_fermi_level_per_eV_per_atom": 0.21, "mean_states_per_eV_per_atom_in_ranges_from_the_fermi_level": {"−1.5 to 0 eV": 0.28, "−0.3 to 0 eV": 0.22, "0 to 0.3 eV": 0.21, "0 to 1.5 eV": 0.24}, "shares_at_the_fermi_level_percent": {"Pt 5d": 23, "Zn 3d": 2, "the rest": 75}, "states_at_the_fermi_level_per_eV_per_atom_of_its_element": {"Pt 5d": 0.15, "Zn 3d": 0.006}}, "ground_state": {"method": "r²SCAN", "program": "our DFT code", "energy_above_hull_meV_per_atom": 0, "magnetic_order": "none"}, "notes_on_the_results": {"notes": ["Within 1.5 eV of the Fermi level the density of states, per eV and atom and averaged over about 0.1 eV, is highest (0.34) at the lower end of that range. Within 1.5 eV of the Fermi level it is lowest (0.21) at +0.05 eV.", "The rest of the states lies in shells that aren't named, such as most elements' outer s, or in no orbital, as between the atoms. At the Fermi level it is so large that the named shells are a poor description. Most metals' empty p shells aren't projected on, so their neighbours' counts and shares take in part of that weight.", "The remaining notes are on the crystal's structure and ground state.", "Learned potentials relaxed some other structures of this formula and put them higher, and DFT didn't calculate them, so one may still be lower."]}, "run_times": {"this_property": ["Our DFT code, r²SCAN single point with density of states (6 atoms, 900 k-points, 6,137-point k-mesh for the density of states): 18 s on 16 vCPUs (AMD EPYC)."]}}